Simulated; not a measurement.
{"material": "amorphous SiO₂/largely crystalline HfO₂ with an oxide layer of 75% Ti and 25% Sr", "family": "dipole layers between amorphous silica and largely crystalline hafnia", "design": {"dopant": "Ti", "codopant": "Sr", "share": 25}, "added_cations_1e14_per_cm2": {"Sr": 1.81, "Ti": 5.44}, "method": "Learned potentials made this structure. NEP89 quenched the two films, and PET-MAD relaxed them, and then, with every mass set to 25 u, melted the middle of the stack at 5000 K, held it at 3200 K for 4.5 ps, cooled it to 1400 K in 9 ps and then to 100 K, and relaxed it. r²SCAN at 500 eV (PAW, Γ point, dipole correction) then relaxed it for up to 12 steps, towards 0.12 eV/Å. Atoms tagged 0 stayed where the potentials put them, and those tagged 2 moved as one body. The undoped stacks' and crystalline oxides' values were calculated beforehand in the DFT code, with the same PAW files. A threshold shift is the vacuum step of a blank, which is the same stack with a layer of HfO₂, less this stack's.", "check_against_measurements": "This method missed its check: for six elements, differences between mean shifts were 0.32 V off, where 0.25 was allowed and predicting no change gives 0.44. That supports a large change's direction, and not its size. The other quantities are unchecked. Measured with Sr alone, in other stacks: the most negative of five caps of unknown dose (Kirsch et al., Applied Physics Letters, 2008), whose shifts were 0.25 to 0.6 V in size (Sivasubramani et al., VLSI Symposium 2007). Measured with Ti alone, in other stacks: about +0.25 V for 1 nm of its oxide (Maeng et al., Applied Physics Letters 96, 082905, 2010).", "limits": "There is no silicon channel, gate metal or fixed charge, and the layer was put at the interface by hand. The potentials have no explicit long-range electrostatics. PET-MAD's energies favour large dipoles more than r²SCAN's do, so it probably exaggerates differences between layers. The slab's free faces can set its gap. The melt's height is fixed by an assumed volume for each oxide, which the added thickness mostly repeats.", "note": "This is one small glass. Its step scatters from glass to glass by 0.6 to 1.2 V, depending on the layer, so only the mean of many is a prediction. A state's shares are as the DFT code divides it among the atoms, and another division would give other shares.", "zero_of_the_shifts": "The blank only adds HfO₂ to HfO₂, which should shift nothing, yet its vacuum step lies 0.26 ± 0.05 V from that of the stack with no layer, for an unknown cause. So the zero of these shifts is unsure by about that much, and those from the blank were mostly more negative than the measured ones.", "threshold_shift_of_all_cells_V": {"mean": -0.443, "standard_error": 0.079, "cells": 128, "mean_from_the_stack_with_no_layer": -0.178}, "r2SCAN": {"vacuum_step_hafnia_less_silica_eV": -1.716, "slab_gap_eV": 3.137, "highest_filled_state_shares": {"Si": 0.0, "O": 0.95, "Hf": 0.05, "Sr": 0.0, "Ti": 0.0}, "lowest_empty_state_shares": {"Si": 0.01, "O": 0.23, "Hf": 0.04, "Sr": 0.0, "Ti": 0.72}, "threshold_shift_V": -0.686, "largest_force_left_eV_per_angstrom": 0.09, "dopants": {"Sr": {"effective_coordination_number": 4.71, "oxygen_bond_angstrom": 2.521, "share_of_its_oxygens_on_Si": 0.44, "share_of_its_oxygens_on_Hf": 0.78}, "Ti": {"effective_coordination_number": 4.57, "oxygen_bond_angstrom": 1.876, "share_of_its_oxygens_on_Si": 0.42, "share_of_its_oxygens_on_Hf": 0.54}}, "Si_O_Si_bridges": 39, "oxygens_on_one_Si": 18, "O_O_bonds": 0}, "structure_from_the_learned_potentials": {"cell_angstrom": [10.5, 10.5, 29.0], "elements": "Si O O O O O Si Si Si O O Si O O O O Si O Si O O Si Si O O O Si O O Si O O Si Si O Si O Si O O Si Si Si O O O O O Si O O O O O O O O O Si O O O Si O Si O Si O O O Si O Hf Hf Hf O O O O O O O O O O O O Hf Hf Hf O O Hf Hf Hf O Hf Hf O Hf Hf O O O O O Hf O O O Hf Hf O Hf O O O Hf O Hf O O O O O O O O Hf O O O O O O Hf Hf Hf O Hf O O O O O O O O Sr O O O O O Sr O Ti Ti O Ti Ti O Ti Ti O O", "tags": "1110001011101001010110000001010001111000110010010101001010110110100101012222112221122111111211222121212111221111211122122111122222122121222111221111111111111111111111", "positions_angstrom": [[9.288, 6.178, 11.224], [9.052, 5.313, 9.866], [4.091, 10.147, 9.73], [1.648, 9.165, 5.62], [3.771, 7.743, 5.242], [7.476, 1.032, 5.883], [2.995, 8.541, 13.615], [8.667, 5.42, 8.297], [5.164, 5.102, 11.758], [1.102, 0.483, 12.399], [5.87, 3.834, 10.989], [5.131, 8.196, 6.029], [9.439, 9.847, 12.061], [7.151, 5.95, 8.177], [3.136, 3.356, 7.186], [5.692, 6.547, 11.264], [9.757, 3.975, 6.274], [3.142, 0.808, 16.258], [4.71, 3.02, 7.158], [3.057, 8.743, 12.003], [2.015, 4.218, 9.431], [0.182, 9.459, 6.236], [2.316, 7.725, 5.939], [6.136, 0.165, 7.906], [9.752, 8.157, 5.899], [8.655, 4.036, 7.463], [6.038, 0.501, 6.346], [1.551, 9.38, 10.159], [9.465, 2.635, 5.469], [2.632, 3.844, 10.895], [4.958, 1.707, 6.22], [1.26, 6.576, 5.52], [10.224, 6.617, 6.084], [3.096, 9.073, 10.394], [7.925, 1.761, 15.22], [5.165, 2.546, 10.28], [5.462, 4.854, 13.347], [5.891, 5.716, 7.188], [1.317, 1.88, 8.487], [0.708, 3.971, 6.991], [5.711, 10.325, 9.478], [8.03, 2.941, 16.314], [0.189, 0.71, 8.646], [9.818, 6.382, 7.656], [8.113, 7.287, 11.35], [0.458, 9.828, 7.812], [9.933, 0.17, 5.521], [5.994, 1.15, 10.422], [9.016, 1.282, 6.237], [1.396, 3.648, 11.923], [6.062, 6.858, 6.014], [10.169, 0.868, 10.158], [9.345, 1.273, 7.857], [4.539, 5.926, 8.079], [3.561, 7.61, 9.885], [2.402, 7.455, 7.549], [9.573, 2.148, 12.5], [9.585, 5.311, 5.346], [10.139, 0.805, 11.771], [3.613, 2.531, 10.826], [4.741, 8.423, 7.6], [5.563, 5.762, 16.342], [6.71, 8.249, 14.334], [5.104, 2.772, 8.702], [6.622, 7.885, 11.363], [5.697, 9.625, 5.523], [1.774, 3.389, 8.056], [9.354, 5.09, 12.457], [5.662, 4.224, 6.588], [7.726, 4.266, 15.487], [3.788, 7.325, 8.356], [6.396, 8.992, 10.168], [4.44, 4.54, 23.318], [7.94, 9.793, 23.336], [6.19, 1.876, 22.221], [7.94, 0.761, 21.944], [2.647, 7.46, 20.11], [3.547, 7.092, 14.112], [6.192, 8.499, 23.705], [4.441, 3.288, 21.733], [7.944, 8.542, 21.75], [7.989, 7.609, 18.008], [2.774, 9.912, 19.86], [6.188, 5.688, 23.75], [6.187, 0.442, 23.757], [1.077, 10.339, 18.12], [6.248, 2.078, 20.064], [2.406, 6.221, 18.518], [4.426, 8.698, 19.63], [0.653, 8.854, 11.886], [6.236, 7.367, 20.045], [4.44, 0.76, 21.936], [7.79, 3.404, 19.612], [0.702, 4.165, 16.672], [4.44, 9.795, 23.333], [0.94, 0.762, 21.936], [0.94, 4.542, 23.323], [6.388, 6.255, 18.344], [4.442, 8.54, 21.749], [6.06, 0.843, 18.255], [7.939, 4.54, 23.321], [9.512, 2.967, 16.971], [2.69, 0.445, 23.754], [6.237, 9.862, 19.685], [9.881, 0.154, 16.138], [9.645, 7.394, 20.076], [2.692, 7.13, 22.23], [9.687, 3.248, 23.696], [9.382, 2.206, 19.741], [4.405, 10.034, 18.025], [4.378, 3.345, 19.693], [0.96, 8.948, 19.688], [9.693, 8.501, 23.706], [8.041, 8.859, 19.625], [5.978, 4.624, 19.4], [1.294, 2.356, 17.563], [7.941, 6.016, 21.938], [9.689, 1.879, 22.225], [0.793, 7.622, 18.146], [9.692, 7.132, 22.231], [2.692, 5.689, 23.751], [7.146, 2.679, 17.669], [4.417, 7.126, 18.172], [9.701, 10.012, 19.7], [2.837, 2.029, 20.086], [2.691, 3.249, 23.688], [0.936, 3.288, 21.739], [9.691, 0.444, 23.758], [2.69, 1.878, 22.219], [7.94, 3.289, 21.736], [3.033, 8.429, 16.348], [9.69, 5.689, 23.751], [0.942, 6.013, 21.937], [1.353, 8.556, 13.831], [0.94, 8.539, 21.749], [10.028, 1.093, 18.128], [0.94, 9.795, 23.332], [6.191, 7.131, 22.229], [6.189, 3.247, 23.69], [2.77, 0.972, 18.357], [3.147, 4.768, 19.456], [9.975, 5.879, 16.559], [4.442, 6.014, 21.932], [2.69, 8.501, 23.703], [3.569, 5.046, 11.451], [4.487, 2.165, 18.077], [2.512, 5.632, 16.533], [7.347, 6.748, 14.306], [1.378, 1.041, 14.706], [7.977, 9.134, 14.85], [6.038, 0.265, 16.243], [3.657, 9.884, 14.2], [0.583, 3.592, 14.687], [0.145, 7.03, 11.319], [0.069, 8.182, 15.845], [6.291, 8.604, 12.801], [10.421, 3.706, 12.944], [8.025, 0.098, 15.926], [0.637, 5.054, 18.614], [6.454, 5.302, 14.796], [4.292, 9.971, 15.978], [8.045, 0.148, 17.883], [9.752, 6.273, 18.374], [3.897, 6.94, 15.927], [5.493, 8.283, 15.418], [8.291, 5.157, 18.739]]}, "structure_after_r2SCAN": {"cell_angstrom": [10.5, 10.5, 29.0], "elements": "Si O O O O O Si Si Si O O Si O O O O Si O Si O O Si Si O O O Si O O Si O O Si Si O Si O Si O O Si Si Si O O O O O Si O O O O O O O O O Si O O O Si O Si O Si O O O Si O Hf Hf Hf O O O O O O O O O O O O Hf Hf Hf O O Hf Hf Hf O Hf Hf O Hf Hf O O O O O Hf O O O Hf Hf O Hf O O O Hf O Hf O O O O O O O O Hf O O O O O O Hf Hf Hf O Hf O O O O O O O O Sr O O O O O Sr O Ti Ti O Ti Ti O Ti Ti O O", "tags": "1110001011101001010110000001010001111000110010010101001010110110100101012222112221122111111211222121212111221111211122122111122222122121222111221111111111111111111111", "positions_angstrom": [[9.323, 6.192, 11.203], [9.076, 5.308, 9.861], [4.115, 10.17, 9.718], [1.648, 9.165, 5.62], [3.771, 7.743, 5.242], [7.476, 1.032, 5.883], [3.054, 8.595, 13.589], [8.667, 5.42, 8.297], [5.209, 5.14, 11.744], [1.183, 0.499, 12.349], [5.904, 3.87, 10.968], [5.131, 8.196, 6.029], [9.513, 9.858, 12.102], [7.151, 5.95, 8.177], [3.136, 3.356, 7.186], [5.738, 6.588, 11.26], [9.757, 3.975, 6.274], [3.288, 0.915, 16.183], [4.71, 3.02, 7.158], [3.089, 8.794, 11.979], [2.041, 4.226, 9.424], [0.182, 9.459, 6.236], [2.316, 7.725, 5.939], [6.136, 0.165, 7.906], [9.752, 8.157, 5.899], [8.655, 4.036, 7.463], [6.038, 0.501, 6.346], [1.569, 9.373, 10.128], [9.465, 2.635, 5.469], [2.675, 3.878, 10.885], [4.958, 1.707, 6.22], [1.26, 6.576, 5.52], [10.224, 6.617, 6.084], [3.118, 9.095, 10.369], [8.062, 1.902, 15.158], [5.196, 2.571, 10.279], [5.529, 4.904, 13.333], [5.891, 5.716, 7.188], [1.317, 1.88, 8.487], [0.708, 3.971, 6.991], [5.73, 10.351, 9.474], [8.18, 3.075, 16.26], [0.189, 0.71, 8.646], [9.818, 6.382, 7.656], [8.166, 7.323, 11.296], [0.458, 9.828, 7.812], [9.933, 0.17, 5.521], [6.017, 1.17, 10.426], [9.016, 1.282, 6.237], [1.435, 3.687, 11.913], [6.062, 6.858, 6.014], [10.169, 0.868, 10.161], [9.345, 1.273, 7.857], [4.539, 5.926, 8.079], [3.583, 7.625, 9.885], [2.402, 7.455, 7.549], [9.651, 2.16, 12.519], [9.585, 5.311, 5.346], [10.202, 0.816, 11.773], [3.649, 2.562, 10.844], [4.741, 8.423, 7.6], [5.7, 5.855, 16.276], [6.821, 8.339, 14.273], [5.104, 2.772, 8.702], [6.675, 7.921, 11.326], [5.697, 9.625, 5.523], [1.774, 3.389, 8.056], [9.367, 5.123, 12.454], [5.662, 4.224, 6.588], [7.903, 4.405, 15.433], [3.788, 7.325, 8.356], [6.432, 9.014, 10.131], [4.583, 4.672, 23.236], [8.083, 9.925, 23.254], [6.333, 2.008, 22.139], [8.083, 0.893, 21.862], [2.781, 7.584, 20.023], [3.66, 7.161, 14.061], [6.334, 8.63, 23.624], [4.584, 3.419, 21.651], [8.086, 8.674, 21.669], [8.128, 7.735, 17.911], [2.92, 10.028, 19.775], [6.331, 5.82, 23.669], [6.33, 0.574, 23.675], [1.213, 10.459, 18.053], [6.386, 2.197, 19.981], [2.554, 6.348, 18.437], [4.572, 8.818, 19.545], [0.714, 8.852, 11.868], [6.395, 7.486, 19.962], [4.583, 0.892, 21.854], [7.929, 3.528, 19.542], [0.854, 4.263, 16.604], [4.582, 9.926, 23.251], [1.082, 0.893, 21.855], [1.083, 4.674, 23.242], [6.541, 6.368, 18.267], [4.585, 8.672, 21.668], [6.193, 0.971, 18.17], [8.081, 4.672, 23.24], [9.653, 3.082, 16.927], [2.833, 0.576, 23.672], [6.383, 9.983, 19.594], [10.0, 0.267, 16.056], [9.786, 7.51, 19.998], [2.834, 7.262, 22.148], [9.829, 3.38, 23.615], [9.513, 2.32, 19.662], [4.55, 10.146, 17.943], [4.523, 3.465, 19.613], [1.1, 9.066, 19.6], [9.836, 8.632, 23.625], [8.173, 8.962, 19.545], [6.125, 4.744, 19.318], [1.442, 2.464, 17.482], [8.083, 6.148, 21.856], [9.832, 2.011, 22.143], [0.919, 7.738, 18.053], [9.834, 7.263, 22.15], [2.835, 5.821, 23.669], [7.273, 2.814, 17.593], [4.574, 7.244, 18.104], [9.827, 10.121, 19.603], [2.986, 2.154, 20.003], [2.834, 3.381, 23.607], [1.078, 3.42, 21.658], [9.834, 0.576, 23.676], [2.833, 2.009, 22.138], [8.082, 3.42, 21.654], [3.172, 8.506, 16.308], [9.833, 5.821, 23.67], [1.084, 6.145, 21.855], [1.417, 8.562, 13.815], [1.083, 8.671, 21.668], [10.154, 1.197, 18.053], [1.083, 9.927, 23.25], [6.334, 7.263, 22.148], [6.332, 3.378, 23.608], [2.906, 1.097, 18.278], [3.308, 4.9, 19.364], [10.119, 5.947, 16.502], [4.584, 6.145, 21.851], [2.833, 8.633, 23.622], [3.612, 5.082, 11.441], [4.628, 2.291, 17.991], [2.667, 5.71, 16.464], [7.453, 6.838, 14.232], [1.532, 1.146, 14.625], [8.089, 9.225, 14.788], [6.163, 0.384, 16.154], [3.709, 9.945, 14.159], [0.679, 3.672, 14.639], [0.192, 7.03, 11.301], [0.006, 8.258, 15.753], [6.377, 8.684, 12.749], [10.461, 3.747, 12.928], [8.138, 0.229, 15.835], [0.796, 5.164, 18.555], [6.579, 5.381, 14.738], [4.421, 10.066, 15.919], [8.175, 0.294, 17.777], [9.921, 6.369, 18.32], [4.026, 7.025, 15.866], [5.613, 8.386, 15.358], [8.438, 5.28, 18.686]]}, "run_times": ["melt and quench of 2 cells with the learned potential PET-MAD, 64 runs (166 atoms): 2,059 to 6,243 s each on 4 vCPUs (AMD EPYC, Intel Xeon).", "r²SCAN relaxation, 128 runs (166 atoms): 95 to 902 s each on 16 vCPUs (AMD EPYC, Intel Xeon).", "HSE06 single point, 4 runs (166 atoms): 474 to 616 s each on 16 vCPUs (AMD EPYC)."]}